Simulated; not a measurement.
{"formula": "Ca4Nb2O9", "space_group": "P2_1/c", "property": "point defect", "of": {"defect": "Nb on Ca's site", "site": ["Ca", "2d", 0.5, 0, 0.5]}, "method": {"name": "HSE06 supercell at one k-point, with the atoms held where r²SCAN left them after a search in PBEsol, and corrected for its size", "program": "VASP 6.6.1, with our DFT code for the band gap and the permittivities, and pydefect 0.10.1 for the correction", "known_error": "This sort of defect wasn't checked systematically, but donors' levels deeper than 0.1 eV were 0.3 eV from measured ones on average, and anion vacancies' 0.5 eV."}, "notes": ["Where Nb has a partly filled d or f shell, its levels are less sure, since its structures and spins are r²SCAN's, and a hybrid too can misplace such a shell.", "Each charge's spin was chosen in PBEsol, at a k-point that splits degenerate levels, so a higher one may be the true one. Places off the site weren't searched at a charge of +3, and so small an ion may lie lower at one. Only the nearest neighbours are listed, so longer bonds may be left out.", "The remaining notes are on the crystal's structure and ground state.", "In a wide-gap oxide of Ti, V, Nb, Ta, Mo or W, the gap in r²SCAN is typically 0 to 15% below the measured edge of absorption, by our tests."], "caution": "Some of these results are doubtful; see the notes after them.", "values": {"host_band_gap_eV": 4.95, "stable_charges": [3, 2, 1, 0], "transition_levels": [{"charges": "+3/+2", "above_valence_band_eV": 3.98, "below_conduction_band_eV": 0.97}, {"charges": "+2/+1", "above_valence_band_eV": 4.42, "below_conduction_band_eV": 0.53}, {"charges": "+1/0", "above_valence_band_eV": 4.45, "below_conduction_band_eV": 0.5}]}, "structure": {"cell": {"a": 9.82, "b": 5.522, "c": 17.049, "beta": 123.98}, "sites": [["Ca", "2a", 0, 0, 0], ["Ca", "2d", 0.5, 0, 0.5], ["Ca", "4e", 0.0449, 0.0204, 0.3917], ["Ca", "4e", 0.2865, 0.5022, 0.7705], ["Ca", "4e", 0.3776, 0.0165, 0.0738], ["Nb", "4e", 0.1768, 0.5103, 0.3371], ["Nb", "4e", 0.3301, 0.5082, 0.1621], ["O", "4e", 0.0474, 0.7005, 0.7502], ["O", "4e", 0.1244, 0.616, 0.4246], ["O", "4e", 0.1714, 0.1699, 0.5515], ["O", "4e", 0.1995, 0.7019, 0.6291], ["O", "4e", 0.2232, 0.0926, 0.7342], ["O", "4e", 0.2636, 0.2096, 0.4026], ["O", "4e", 0.3798, 0.6778, 0.3989], ["O", "4e", 0.4435, 0.6183, 0.1066], ["O", "4e", 0.479, 0.2133, 0.2175]], "relaxed_in": "r²SCAN", "starting_structure": "a calculated one from the Materials Project"}, "ground_state": {"method": "r²SCAN", "program": "our DFT code", "energy_above_hull_meV_per_atom": 0, "magnetic_order": "none"}, "notes_on_the_results": {"notes": ["Charges from +3 to −3 were calculated, in a supercell of 120 atoms whose images lie 11.0 Å apart. There, at one mean-value k-point, away from Γ, VASP relaxed 27 defect structures with PBEsol, and then, with r²SCAN, the best at each charge that the defect held. A relaxation stops, often at its first step in the second functional, once it is predicted to gain under 4 meV more in the first or 8 meV in the second, and that gain is counted. One that runs out of steps may have up to 50 meV left. The size correction (after Kumagai and Oba) uses a static permittivity of 21 to 51 by axis. Of three sites it is on the one that is lowest at a charge of +3, by 1.74 and 1.93 eV in PBEsol. Its other charges were started only there, and on another site its levels may differ. Of the five sites that Ca has, only three were calculated.", "VASP then ran HSE06 on four of the defect's structures and on the perfect cell, with the atoms held. Those are the states that were stable in r²SCAN or might become so, and the hybrid hasn't tested any other charge. The valence-band top is the perfect cell's highest level, moved by r²SCAN's step from its k-point to the true top, and the gap of 4.9 eV is HSE06's by our DFT code.", "As the Fermi level rises through the gap, the defect's charge goes from +3 to +2, then +1, then 0. (+3/+2) lies 3.98 eV above the valence-band top and 0.97 eV below the conduction-band bottom. (+2/+1) lies 4.42 eV above the valence-band top and 0.53 eV below the conduction-band bottom. (+1/0) lies 4.45 eV above the valence-band top and 0.50 eV below the conduction-band bottom. No negative state was found to be stable in the gap.", "Counting from the valence-band top, the study from r²SCAN's energies, in the same gap, has (+3/+2) at 4.00 eV; (+2/+1) at 4.17 eV; (+1/0) at 4.22 eV.", "At a charge of +3, it has 6 O at 2.00 to 2.04 Å, where Ca had 6 O at 2.28 Å. At a charge of +2, with one unpaired electron and 73% of the atoms' spin on one Nb, it has 6 O at 2.00 to 2.09 Å, where Ca had 6 O at 2.28 Å. At a charge of +1, with two unpaired electrons and 49% of the atoms' spin on one Nb, it has 6 O at 2.04 to 2.10 Å, where Ca had 6 O at 2.28 Å. At a charge of 0, with three unpaired electrons and 41% of the atoms' spin on one Nb, it has 6 O at 2.09 Å, where Ca had 6 O at 2.28 Å.", "The charge +1 is stable by only 0.02 eV, which is within this method's error, so it may not be stable at all. In such a compound of Nb, HSE06's gap may be too wide as well as too narrow, and the levels' depths err with it."]}, "run_times": {"this_property": ["Our DFT code, r²SCAN single point (60 atoms, 16 k-points): 16 s on 16 vCPUs (AMD EPYC).", "Our DFT code, HSE06 single point with band energies (60 atoms, 8 k-points, bands at 4 k-points): 5.8 min on 32 vCPUs (AMD EPYC).", "Our DFT code, r²SCAN single point with band energies (60 atoms, 30 k-points, bands at 4 k-points): 19 s on 16 vCPUs (AMD EPYC).", "Our DFT code, r²SCAN DFPT Γ-point phonons, permittivity and Born charges with their ground state (60 atoms, 16 k-points, further k-points of its own for the field's response): 6.7 min on 16 vCPUs (AMD EPYC).", "pydefect, finite-size charge corrections, 33 runs: 2 to 5 s each on 4 vCPUs (AMD EPYC), summing to 96 s.", "Its runs, timed or not, include those on the perfect crystal, and the semilocal search for the defect's structures."]}}